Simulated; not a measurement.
{"formula": "Mn3O2F4", "space_group": "P-1", "property": "magnetocrystalline anisotropy and orbital moments", "method": {"name": "r²SCAN with spin–orbit coupling, in the projected form, by second variation, without the spins' canting", "program": "dft", "known_error": "Our tests hardly cover such a crystal, and so don't give its error. r²SCAN has no unique form for spins that can tilt. On 60 random magnets with small cells, in the DFT code but with older PAW data and coarser k-meshes, the spin–orbit part in its multicollinear form, which we trust less, differed from the projected form's by a median of 21%, and had the other sign for 6."}, "notes": ["These values belong to the calculated collinear order, which may well not be the real one, and another order would have others.", "The anisotropy field is 2K/M, the magnetic hardness is √(K/μ₀M²), and the bound on the energy product is for a coercivity as large as that field.", "The anisotropy is for 0 K, and includes the dipolar energy. We haven't tested the orbital moments against measurements.", "An element's sites are numbered as they come in the structure.", "The remaining notes are on the crystal's structure and ground state.", "In our tests on five chlorides and bromides, the gap in r²SCAN with a U was up to 1.5 eV too narrow. We have tested no fluoride, whose gap may be several eV too narrow.", "r²SCAN+U can choose the wrong magnetic order, or give one to a crystal that really has none."], "caution": "Some of these results are doubtful; see the notes after them.", "structure": {"cell": {"a": 4.687, "b": 5.695, "c": 7.869, "alpha": 87.23, "beta": 87.94, "gamma": 89.42}, "sites": [["Mn", "1a", 0, 0, 0], ["Mn", "1e", 0.5, 0.5, 0], ["Mn", "2i", 0.0303, 0.6668, 0.3184], ["Mn", "2i", 0.4515, 0.1663, 0.3243], ["O", "2i", 0.1814, 0.9443, 0.2126], ["O", "2i", 0.2945, 0.4665, 0.2127], ["F", "2i", 0.1913, 0.6148, 0.575], ["F", "2i", 0.2372, 0.2908, 0.9029], ["F", "2i", 0.2742, 0.7915, 0.8947], ["F", "2i", 0.2871, 0.1325, 0.5751]], "relaxed_in": "r²SCAN+U (U = 1.7 eV on Mn)", "starting_structure": "a calculated one from the Materials Project"}, "values": {"anisotropy_constant_MJ_per_m3": 0.27, "anisotropy_energy_meV_per_magnetic_atom": 0.058, "easy_axis": "[1 0.01 0.47]", "hard_axis": "[1 −0.23 −0.73]", "direction_is_clear_of_the_known_error": null, "anisotropy_field_T": 0.46, "magnetic_hardness_parameter": 0.4, "bound_on_the_energy_product_kJ_per_m3": 362, "spin_magnetisation_T": 1.45, "orbital_moments_μB": {"spins along [1 0.01 0.47]": {"Mn1": -0.002, "Mn2": -0.012, "Mn3": -0.018}, "spins along [0.12 1 −0.14]": {"Mn1": -0.016, "Mn2": -0.014, "Mn3": -0.003}}}, "ground_state": {"method": "r²SCAN+U", "program": "dft", "energy_above_hull_meV_per_atom": 46, "magnetic_order": "ferromagnetic", "kind_of_order_is_decided_in_this_method": false}, "notes_on_the_results": {"notes": ["These values may be far off, even in sign, since it is an insulator whose Mn has 4 of one spin's d orbitals, and none of the other's, over 80% full.", "Spin–orbit coupling is added to the collinear state by second variation. In r²SCAN the spin moments within atomic spheres are Mn1 3.46, Mn2 3.43, Mn3 3.44, Mn4 4.01, F1 0.07, F2 0.09, F3 0.08, F4 0.06 μB. This calculation leaves out the U, so its moments and gap differ from the ground state's. Without spin–orbit coupling, and on a rough k-mesh, the gap is about 0.4 eV.", "The easiest direction comes out as [1 0.01 0.47]. Spins along [0.12 1 −0.14] cost 0.058 meV per magnetic atom more, and along [1 −0.23 −0.73], the hardest, 0.142. The barrier between the first two is K = 0.267 MJ/m³. In our tests on insulators semilocal functionals have missed by as much as this K, so which direction is easiest is in some doubt.", "In meV per magnetic atom, the energy along [0.12 1 −0.14] less that along [1 0.01 0.47] is made of +0.070 from spin–orbit coupling in second variation and −0.012 from the dipolar fields between the atoms (without a sample's shape). Half the change in each element's spin–orbit energy is Mn +0.073, O −0.002, F +0.000. That splits what two elements cause together equally between them, and would add up to the first part if second order were exact.", "Orbital moments are means over a site's atoms, projected on orthogonalised (Löwdin) atomic orbitals, in second variation, and positive where parallel to the atom's spin.", "The dipolar part is summed over the spin density of the run without spin–orbit coupling. It leaves out each atom's field on itself, taking an atom to be all the points that lie nearest to it. With touching spheres as the atoms, it would be −0.005 meV per magnetic atom, in place of −0.012.", "In its projected form, r²SCAN sees the spin density only along the direction that is being tested, so a tilt of the spins away from that direction has no exchange field. Symmetry lets the spins cant when they lie along some of these directions. The projected form leaves out the energy of that canting, which can exceed the whole anisotropy, and reverse its sign. Second variation in the multicollinear form, which includes canting but can also give an ion a false anisotropy, above all one of spin ½, would make the whole energy along [0.12 1 −0.14] less that along [1 0.01 0.47] +0.047 meV per magnetic atom, in place of +0.058.", "The finest k-mesh has 576 points, with a smearing of 0.05 eV. The directions are compared by their free energies at that smearing. The PAW data and the cutoff, of 627 eV, are the defaults of the DFT code.", "The remaining notes are on the crystal's structure and ground state.", "Another structure of this formula, one from the Materials Project in space group P4_2/mnm, lies 15 meV per atom below the crystal.", "The magnetic order is undecided, since the lowest states are too close to rank with confidence."]}, "run_times": {"this_property": ["r²SCAN single point (18 atoms, 72 k-points, spin-polarised): 31 s on 8 vCPUs (Intel Xeon).", "NumPy and SciPy, dipolar sum over the spin density: 10 s on 8 vCPUs (Intel Xeon).", "r²SCAN single point with force-theorem magnetic anisotropy, continued from the converged state, 2 runs (18 atoms, 72 k-points, 576-point k-mesh for the non-self-consistent bands, spin-polarised): 14 to 22 min each on 8 vCPUs (Intel Xeon).", "Together these used 5.0 vCPU-hours."]}}